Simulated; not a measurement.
{"formula": "C13H11Cl2N3O3", "space_group": "P2_1", "property": "band gap", "method": {"name": "HSE06, without phonons or spin–orbit coupling, but for the values that name the coupling", "program": "dft", "known_error": ""}, "notes": ["Coordinates of k are in the reciprocal axes of the conventional cell."], "structure": {"cell": {"a": 3.731, "b": 13.213, "c": 13.198, "beta": 94.11}, "sites": [["C", "2a", 0.0433, 0, 0.3779], ["C", "2a", 0.0339, 0.4342, 0.1228], ["C", "2a", 0.0885, 0.5094, 0.1951], ["C", "2a", 0.1692, 0.338, 0.1449], ["C", "2a", 0.1573, 0.4729, 0.7201], ["C", "2a", 0.1831, 0.547, 0.7952], ["C", "2a", 0.2788, 0.4916, 0.2884], ["C", "2a", 0.3123, 0.3786, 0.7426], ["C", "2a", 0.3517, 0.316, 0.237], ["C", "2a", 0.3851, 0.8708, 0.596], ["C", "2a", 0.3553, 0.5239, 0.8889], ["C", "2a", 0.4114, 0.3929, 0.3096], ["C", "2a", 0.4815, 0.3636, 0.8387], ["H", "2a", 0.0298, 0.8489, 0.4329], ["H", "2a", 0.132, 0.1741, 0.5005], ["H", "2a", 0.1187, 0.948, 0.949], ["H", "2a", 0.036, 0.674, 0.3971], ["H", "2a", 0.0633, 0.6206, 0.7805], ["H", "2a", 0.3085, 0.3171, 0.6881], ["H", "2a", 0.2947, 0.7933, 0.5811], ["H", "2a", 0.3752, 0.5803, 0.9489], ["H", "2a", 0.4537, 0.2405, 0.2537], ["H", "2a", 0.3931, 0.7914, 0.1417], ["H", "2a", 0.4845, 0.5402, 0.4147], ["O", "2a", 0.0896, 0.2178, 0.5581], ["O", "2a", 0.1458, 0.0873, 0.3958], ["O", "2a", 0.3308, 0.5675, 0.3548], ["N", "2a", 0.1169, 0.9225, 0.4443], ["N", "2a", 0.3117, 0.9434, 0.5322], ["N", "2a", 0.4968, 0.9341, 0.0888], ["Cl", "2a", 0.0808, 0.1294, 0.8295], ["Cl", "2a", 0.1024, 0.2454, 0.0527]], "relaxed_in": "r²SCAN+rVV10", "starting_structure": "a measured one from the Crystallography Open Database"}, "values": {"band_gap_eV": 2.99, "gap_type": "direct", "valence_top_at": "zone-boundary point k = (0, 0, 0.5)", "conduction_bottom_at": "zone-boundary point k = (0, 0, 0.5)", "least_direct_gap_eV": 2.99, "band_gap_with_spin_orbit_eV": 2.99}, "ground_state": {"method": "r²SCAN+rVV10", "program": "dft", "energy_above_hull_meV_per_atom": 311, "band_gap_eV": 2.22, "magnetic_order": "none"}, "notes_on_the_results": {"notes": ["Spin–orbit coupling doesn't change the gap in r²SCAN on this structure, and so is taken not to change HSE06's.", "The remaining notes are on the crystal's structure and ground state.", "Its volume ends 7% smaller than in the measured structure from which it began. The calculation leaves out thermal and zero-point expansion."]}, "run_times": {"this_property": ["HSE06 single point with band energies (64 atoms, 20 k-points, bands at 6 k-points): 64 s on 32 vCPUs (Intel Xeon).", "r²SCAN single point, 2 runs (64 atoms): 20 s (20 k-points) and 36 s (64 k-points) on 16 vCPUs (Intel Xeon).", "r²SCAN single point with band energies, 2 runs (64 atoms, 20 k-points): 27 s (bands at 68 k-points) and 37 s (bands at 29 k-points) on 16 vCPUs.", "r²SCAN+SOC single point with band energies (64 atoms, 20 k-points, with a search for the band edges over many further k-points): 3.6 min on 16 vCPUs (Intel Xeon).", "Together these used 2.1 vCPU-hours.", "Of these, the runs added for a study of the band edges with spin–orbit coupling (methods run: r²SCAN, r²SCAN+SOC) used 90 vCPU-minutes.", "A calculation may also rest on runs that weren't added for it."]}}